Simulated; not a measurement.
{"formula": "Cu6Au", "space_group": "R-3m", "property": "Mössbauer parameters", "of": {"nucleus": "197Au"}, "method": {"name": "r²SCAN", "program": "dft", "known_error": "Those of linear gold(I) were 11 to 38% too small, and those of square-planar gold(III) up to 1.9 mm/s off, most of all where the measured one is near zero."}, "notes": ["Spin–orbit coupling is left out, which can move the gradients at and beside Au. In our tests it moved some heavy elements' by next to nothing, and Bi's in Bi₂Se₃ by over half.", "The line was fitted to shifts from −1.47 to +2.45 mm/s, so one outside that range may be further off."], "values": {"sites": {"Au": {"isomer_shift_mm_per_s": null, "quadrupole_splitting_mm_per_s": -0.37, "Vzz_1e21_V_per_m2": -3.47, "asymmetry": 0, "Vzz_axis": "along c (towards a neighbouring Cu)"}}}, "structure": {"cell": {"a": 4.111, "c": 17.85}, "sites": [["Cu", "6c", 0, 0, 0.1448], ["Cu", "6c", 0, 0, 0.2794], ["Cu", "6c", 0, 0, 0.4302], ["Au", "3a", 0, 0, 0]], "relaxed_in": "r²SCAN", "starting_structure": "a calculated one from the Alexandria database"}, "ground_state": {"method": "r²SCAN", "program": "dft", "energy_above_hull_meV_per_atom": 49, "magnetic_order": "none"}, "notes_on_the_results": {"notes": ["The parameters are for atoms at rest. Velocities are for the γ ray of 77.3 keV. The splitting has the sign of eQVzz, for the ground level's tabulated quadrupole moment Q of +547 mb (Stone, IAEA, INDC(NDS)-0833, 2021).", "At Au the isomer shift comes out as +2.88 mm/s.", "At Au, a coarser mesh of k-points changes the quadrupole splitting by 0.04 mm/s.", "By Löwdin's projections in the DFT code, Au's d orbitals hold 9.75 electrons, and dxy + dx²−y² − (dxz + dyz)/2 − dz² is +0.01, with z along the axis of Vzz. These counts move charge from anions to cations, so they compare only between sites with like neighbours, and to about 0.03 electron. A positive imbalance makes Vzz more positive, but uneven p orbitals, which aren't counted, often outweigh it.", "The isomer shift is against a source in Pt, from the density at the nucleus by a straight line that is fitted to the measured shifts of 12 sites. It misses those by nearly a fifth of their range, so the shift isn't given as a value."]}, "run_times": {"this_property": ["r²SCAN single point with electric field gradients (7 atoms, 5,324 k-points): 2.1 min on 4 vCPUs (Intel Xeon).", "r²SCAN single point with electric field gradients on a coarser k-mesh as a check (7 atoms, 2,560 k-points): 57 s on 4 vCPUs (Intel Xeon).", "r²SCAN single point (7 atoms, 1,323 k-points): 27 s on 4 vCPUs (AMD EPYC).", "Together these used 14 vCPU-minutes."]}}